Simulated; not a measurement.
{"formula": "BaSeS2", "space_group": "P-42_1m", "property": "spin–orbit splittings at the band edges", "method": {"name": "r²SCAN with spin–orbit coupling", "program": "dft", "known_error": "In our tests on 11 semiconductors with no atom heavier than tellurium, r²SCAN's split-off energies were typically 5% under the measured ones (in Carrier and Wei, arXiv:cond-mat/0403409), while its gaps are usually too narrow, and its spin splittings have had only one test against measurement (Sakano et al., arXiv:1205.3005)."}, "notes": ["The bands, and so the gap, were made self-consistent with spin–orbit coupling, with no atom moved.", "The remaining notes are on the crystal's structure and ground state.", "The gap in r²SCAN+rVV10 is typically 20 to 30% too narrow, by our tests."], "values": {"r²SCAN_gap_without_the_coupling_eV": 1.59, "r²SCAN_gap_with_the_coupling_eV": 1.58, "valence_top_at": "Γ", "conduction_bottom_at": "Γ", "valence_spin_splitting_meV": 0, "valence_spin_splitting_coefficient_α_eV_Å": "under 0.05", "conduction_spin_splitting_meV": 0, "conduction_spin_splitting_coefficient_α_eV_Å": 0.08}, "structure": {"cell": {"a": 7.051, "c": 4.088}, "sites": [["Ba", "2a", 0, 0, 0], ["Se", "2c", 0, 0.5, 0.1783], ["S", "4e", 0.1855, 0.6855, 0.4838]], "relaxed_in": "r²SCAN+rVV10", "starting_structure": "a calculated one from the Open Quantum Materials Database"}, "ground_state": {"method": "r²SCAN+rVV10", "program": "dft", "energy_above_hull_meV_per_atom": 0, "magnetic_order": "none"}, "notes_on_the_results": {"notes": ["Without the coupling, neither edge is a threefold level that lies clear of the other bands, so no split-off energy is given.", "Spins at the valence edge: the band's two branches lie within 1 meV of each other. Near Γ they have no splitting that is linear in k, or one with a coefficient under 0.05 eV Å. The fit gives about 0.011, which is too small to be resolved here.", "Spins at the conduction edge: the band's two branches lie within 1 meV of each other. Near Γ they part by 2αk, with a linear coefficient α of 0.08 eV Å across [0 0 1] and next to nothing along it. The spins turn the opposite way to k as k goes round the point, in Dresselhaus's pattern. Their component along any one axis makes up at most 50% of their squared length, with each direction of k weighted by its splitting squared. Rashba's pattern makes up 0% of the spins' squared length, with the same weights."]}, "run_times": {"this_property": ["r²SCAN single point, 2 runs (8 atoms): 6 s (48 k-points) and 11 s (180 k-points) on 4 vCPUs (AMD EPYC).", "r²SCAN single point with band energies, 2 runs (8 atoms, 48 k-points): 8 s (bands at 3 k-points) and 14 s (bands at 54 k-points) on 4 vCPUs (AMD EPYC).", "r²SCAN+SOC single point with band energies (8 atoms, 48 k-points, with a search for the band edges over many further k-points): 23 s on 16 vCPUs (AMD EPYC).", "Together these used 8.7 vCPU-minutes."]}}